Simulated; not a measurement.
{"formula": "HfNb2Pd", "space_group": "P4mm", "property": "plasma frequency and Fermi velocity", "method": {"name": "r²SCAN", "program": "The DFT code and BoltzTraP2 26.3.1", "known_error": "In our tests on 28 metals, its plasma frequencies missed the measured ones by 13% in the median and were mostly too high, most of all in the magnets Fe and FeSn, at 1.7 and 2.6 times the measured."}, "notes": ["BoltzTraP2 interpolated the bands from 660 irreducible k-points. The sums over the Fermi surface are at 300 K, without spin–orbit coupling. The plasma frequency is Drude's, unscreened. All electrons are taken to have one mean free path λ, which isn't calculated. Correlations that make electrons heavier are left out."], "values": {"plasma_frequency_eV": 4.52, "rms_fermi_velocity_1e5_m_per_s": 4.28, "resistivity_times_mean_free_path_1e-16_ohm_m2": 11.0, "lowest_plasma_frequency_eV": 3.77, "highest_plasma_frequency_eV": 4.86, "resistivity_times_mean_free_path_along_best_axis_1e-16_ohm_m2": 9.51, "resistivity_times_mean_free_path_along_worst_axis_1e-16_ohm_m2": 15.7}, "structure": {"cell": {"a": 3.338, "c": 6.485}, "sites": [["Hf", "1a", 0, 0, 0], ["Nb", "1a", 0, 0, 0.4922], ["Nb", "1b", 0.5, 0.5, 0.2659], ["Pd", "1b", 0.5, 0.5, 0.753]], "relaxed_in": "r²SCAN", "starting_structure": "a calculated one from the Alexandria database"}, "ground_state": {"method": "r²SCAN", "program": "dft", "energy_above_hull_meV_per_atom": 103, "magnetic_order": "none"}, "notes_on_the_results": {"notes": ["The plasma frequency is 4.86 eV in the ab plane and 3.77 along c, with a root mean square of 4.52. On their own k-mesh, these sums have 0.77 states per eV and atom at the Fermi level.", "The resistivity times λ is 9.51 × 10⁻¹⁶ Ω m² in the ab plane and 15.7 along c, with a harmonic mean of 11.0."]}, "run_times": {"this_property": ["r²SCAN single point with band energies, 5 runs (4 atoms, 576 k-points): from 22 s (bands at 108 k-points) to 43 s (bands at 660 k-points) on 4 vCPUs (Intel Xeon), summing to 2.9 min.", "BoltzTraP2, band interpolation and Boltzmann transport, 3 runs (4 atoms, 5 bands): from 6 s (108 irreducible k-points) to 6 s (660 irreducible k-points) on 4 vCPUs (AMD EPYC), summing to 18 s.", "Together these used 13 vCPU-minutes."]}}